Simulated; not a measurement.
{"formula": "Pb3Zn3WO6(PO4)2", "space_group": "P321", "property": "infrared spectrum", "method": {"name": "r²SCAN, from the harmonic vibrations at Γ and the Born charges", "program": "dft", "known_error": "In our tests of r²SCAN on 200 measured infrared and Raman lines of 41 crystals, half of the frequencies were within 1.6% and nine in ten within 7%, soft ones worst, but no intensity was compared with a measurement."}, "notes": ["By symmetry, the optical modes are 10A1, seen in Raman spectra alone; 12A2, seen in infrared spectra alone; and 22E, seen in both Raman and infrared spectra.", "Only a few kinds of bond are examined in naming a mode's motion, so it may also stretch others.", "The lines are at their harmonic, transverse frequencies. Stability away from Γ wasn't calculated. Intensities are areas, averaged over directions and for a mole of the formula as it's written. A relative one has the largest as 100, and is null where symmetry forbids the line. Brackets give the direction of the field that is absorbed. Only the main shares of the kinetic energy are given.", "The values leave out spin–orbit coupling.", "The remaining notes are on the crystal's structure and ground state.", "In a wide-gap oxide of Ti, V, Nb, Ta, Mo or W, the gap in r²SCAN is typically 0 to 15% below the measured edge of absorption, by our tests.", "With spin–orbit coupling a gap in r²SCAN is usually too narrow, so it needn't be nearer the real one than the gap without."], "caution": "Some of these results are doubtful; see the notes after them.", "structure": {"cell": {"a": 8.413, "c": 5.159}, "sites": [["Pb", "3e", 0.4042, 0, 0], ["Zn", "3f", 0.7481, 0, 0.5], ["W", "1a", 0, 0, 0], ["P", "2d", "1/3", "2/3", 0.5523], ["O", "2d", "1/3", "2/3", 0.2574], ["O", "6g", 0.0901, 0.2145, 0.2143], ["O", "6g", 0.1963, 0.7207, 0.6683]], "relaxed_in": "r²SCAN", "starting_structure": "a measured one from the Crystallography Open Database"}, "values": {"infrared_active_lines": 34, "strongest_line_cm-1": 498, "its_intensity_km_per_mol": 2774, "total_intensity_km_per_mol": 18851, "highest_polar_longitudinal_frequency_cm-1": 1105, "lines": [{"frequency_cm-1": 33, "symmetry": "E (⊥ c)", "relative_intensity": 0, "raman_active": true, "kinetic_energy": "Pb 81%"}, {"frequency_cm-1": 54, "symmetry": "A2 (∥ c)", "relative_intensity": 4, "raman_active": false, "kinetic_energy": "O 75%", "motion": "turns PO₄ groups"}, {"frequency_cm-1": 57, "symmetry": "E (⊥ c)", "relative_intensity": 0, "raman_active": true, "kinetic_energy": "Pb 93%"}, {"frequency_cm-1": 71, "symmetry": "A2 (∥ c)", "relative_intensity": 0, "raman_active": false, "kinetic_energy": "W 39%, Pb 33%, Zn 15%"}, {"frequency_cm-1": 78, "symmetry": "A2 (∥ c)", "relative_intensity": 0, "raman_active": false, "kinetic_energy": "Pb 80%"}, {"frequency_cm-1": 80, "symmetry": "E (⊥ c)", "relative_intensity": 25, "raman_active": true, "kinetic_energy": "Zn 33%, O 30%, Pb 23%"}, {"frequency_cm-1": 82, "symmetry": "A1", "relative_intensity": null, "raman_active": true, "kinetic_energy": "Pb 79%"}, {"frequency_cm-1": 100, "symmetry": "E (⊥ c)", "relative_intensity": 2, "raman_active": true, "kinetic_energy": "O 46%, Zn 27%, Pb 15%"}, {"frequency_cm-1": 116, "symmetry": "A1", "relative_intensity": null, "raman_active": true, "kinetic_energy": "O 86%", "motion": "turns PO₄ groups"}, {"frequency_cm-1": 118, "symmetry": "E (⊥ c)", "relative_intensity": 0, "raman_active": true, "kinetic_energy": "O 43%, Zn 23%, Pb 17%"}, {"frequency_cm-1": 120, "symmetry": "A2 (∥ c)", "relative_intensity": 0, "raman_active": false, "kinetic_energy": "O 64%, Zn 18%"}, {"frequency_cm-1": 136, "symmetry": "E (⊥ c)", "relative_intensity": 43, "raman_active": true, "kinetic_energy": "O 54%, Zn 37%"}, {"frequency_cm-1": 153, "symmetry": "A2 (∥ c)", "relative_intensity": 25, "raman_active": false, "kinetic_energy": "O 65%"}, {"frequency_cm-1": 154, "symmetry": "E (⊥ c)", "relative_intensity": 2, "raman_active": true, "kinetic_energy": "O 51%, W 22%"}, {"frequency_cm-1": 159, "symmetry": "A1", "relative_intensity": null, "raman_active": true, "kinetic_energy": "O 47%, Zn 26%"}, {"frequency_cm-1": 192, "symmetry": "A1", "relative_intensity": null, "raman_active": true, "kinetic_energy": "Zn 46%, O 35%, P 16%"}, {"frequency_cm-1": 193, "symmetry": "E (⊥ c)", "relative_intensity": 4, "raman_active": true, "kinetic_energy": "Zn 65%, O 29%"}, {"frequency_cm-1": 205, "symmetry": "A2 (∥ c)", "relative_intensity": 4, "raman_active": false, "kinetic_energy": "Zn 71%, O 16%"}, {"frequency_cm-1": 209, "symmetry": "E (⊥ c)", "relative_intensity": 0, "raman_active": true, "kinetic_energy": "O 63%, Zn 22%"}, {"frequency_cm-1": 242, "symmetry": "E (⊥ c)", "relative_intensity": 33, "raman_active": true, "kinetic_energy": "O 77%"}, {"frequency_cm-1": 270, "symmetry": "A1", "relative_intensity": null, "raman_active": true, "kinetic_energy": "O 88%"}, {"frequency_cm-1": 272, "symmetry": "A2 (∥ c)", "relative_intensity": 2, "raman_active": false, "kinetic_energy": "Zn 42%, W 32%, O 23%"}, {"frequency_cm-1": 282, "symmetry": "E (⊥ c)", "relative_intensity": 8, "raman_active": true, "kinetic_energy": "O 74%, Zn 20%"}, {"frequency_cm-1": 289, "symmetry": "E (⊥ c)", "relative_intensity": 7, "raman_active": true, "kinetic_energy": "O 78%"}, {"frequency_cm-1": 418, "symmetry": "E (⊥ c)", "relative_intensity": 25, "raman_active": true, "kinetic_energy": "O 94%", "motion": "bends PO₄ groups"}, {"frequency_cm-1": 431, "symmetry": "E (⊥ c)", "relative_intensity": 0, "raman_active": true, "kinetic_energy": "O 96%", "motion": "bends PO₄ groups"}, {"frequency_cm-1": 443, "symmetry": "E (⊥ c)", "relative_intensity": 2, "raman_active": true, "kinetic_energy": "O 96%"}, {"frequency_cm-1": 461, "symmetry": "A2 (∥ c)", "relative_intensity": 18, "raman_active": false, "kinetic_energy": "O 89%", "motion": "stretches Zn–O"}, {"frequency_cm-1": 498, "symmetry": "E (⊥ c)", "relative_intensity": 100, "raman_active": true, "kinetic_energy": "O 82%"}, {"frequency_cm-1": 536, "symmetry": "E (⊥ c)", "relative_intensity": 14, "raman_active": true, "kinetic_energy": "O 67%, P 32%", "motion": "bends PO₄ groups"}, {"frequency_cm-1": 547, "symmetry": "A1", "relative_intensity": null, "raman_active": true, "kinetic_energy": "O 98%"}, {"frequency_cm-1": 557, "symmetry": "A2 (∥ c)", "relative_intensity": 92, "raman_active": false, "kinetic_energy": "O 89%", "motion": "stretches W–O"}, {"frequency_cm-1": 566, "symmetry": "E (⊥ c)", "relative_intensity": 10, "raman_active": true, "kinetic_energy": "O 77%, P 19%", "motion": "bends PO₄ groups"}, {"frequency_cm-1": 596, "symmetry": "A2 (∥ c)", "relative_intensity": 0, "raman_active": false, "kinetic_energy": "O 81%, P 16%", "motion": "bends PO₄ groups"}, {"frequency_cm-1": 598, "symmetry": "A1", "relative_intensity": null, "raman_active": true, "kinetic_energy": "O 79%, P 21%", "motion": "bends PO₄ groups"}, {"frequency_cm-1": 615, "symmetry": "E (⊥ c)", "relative_intensity": 27, "raman_active": true, "kinetic_energy": "O 98%", "motion": "stretches W–O and Zn–O"}, {"frequency_cm-1": 672, "symmetry": "E (⊥ c)", "relative_intensity": 33, "raman_active": true, "kinetic_energy": "O 96%", "motion": "stretches Zn–O and W–O"}, {"frequency_cm-1": 808, "symmetry": "A1", "relative_intensity": null, "raman_active": true, "kinetic_energy": "O 100%", "motion": "stretches W–O"}, {"frequency_cm-1": 947, "symmetry": "A2 (∥ c)", "relative_intensity": 0, "raman_active": false, "kinetic_energy": "O 99%", "motion": "stretches P–O symmetrically"}, {"frequency_cm-1": 947, "symmetry": "A1", "relative_intensity": null, "raman_active": true, "kinetic_energy": "O 100%", "motion": "stretches P–O symmetrically"}, {"frequency_cm-1": 977, "symmetry": "E (⊥ c)", "relative_intensity": 71, "raman_active": true, "kinetic_energy": "O 59%, P 41%", "motion": "stretches P–O antisymmetrically"}, {"frequency_cm-1": 999, "symmetry": "E (⊥ c)", "relative_intensity": 46, "raman_active": true, "kinetic_energy": "O 61%, P 39%", "motion": "stretches P–O antisymmetrically"}, {"frequency_cm-1": 1054, "symmetry": "A2 (∥ c)", "relative_intensity": 81, "raman_active": false, "kinetic_energy": "O 56%, P 44%", "motion": "stretches P–O antisymmetrically"}, {"frequency_cm-1": 1067, "symmetry": "A1", "relative_intensity": null, "raman_active": true, "kinetic_energy": "O 57%, P 43%", "motion": "stretches P–O antisymmetrically"}]}, "ground_state": {"method": "r²SCAN", "program": "dft", "energy_above_hull_meV_per_atom": 0, "magnetic_order": "none"}, "notes_on_the_results": {"notes": ["The second strongest line, at 557 cm⁻¹, is 92% as strong as the strongest, so a small error could make them change places.", "The Born charges, as means over directions and each element's atoms, are 3.19 for Pb, 2.36 for Zn, 7.10 for W, 3.63 for P and −2.22 for O. A line's dipole needn't follow from the mean Born charges, since their principal values run from 2.42 to 3.90 for Pb and from −3.74 to −1.15 for O."]}, "run_times": {"this_property": ["r²SCAN DFPT Γ-point phonons, permittivity and Born charges with their ground state (23 atoms, 36 k-points, further k-points of its own for the field's response): 60 s on 16 vCPUs (AMD EPYC)."]}}